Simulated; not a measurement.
{"formula": "C12H15Cl2CoN4O", "space_group": "P-1", "property": "orbital make-up of the electronic states", "method": {"name": "r²SCAN+rVV10, with Löwdin's projections of the states", "program": "our DFT code", "known_error": "In our tests on 61 crystals, our DFT code and VASP agreed within 0.05 eV on a centre and 1 point on a share nine times in ten, but another choice of orbitals often changes a share by 10 to 60% of itself, and typically moves a centre by 0.1 eV, or by 0.3 for an early metal's d and 0.7 for a metal's p."}, "notes": ["Our DFT code projects the states on free atoms' orbitals, made orthogonal by Löwdin's method, and our own script averages over energy, so counts and shares are approximate.", "A shell's centre is the mean energy of the middle 80% of its filled states, over all its element's atoms, and its marks are the means around their 10% and 90% points. Its count includes its share of the bonds, so a formally empty shell has one too.", "What a shell has below the lowest energy that is counted, as in the 2s bands of N, O and F, is left out, so its count can be short.", "Energies are from the valence-band top, and states are counted down to −12 eV. A shell may have gaps between its marks, so its centre is a mean and needn't be a level. Weight in a distant band can pull a mark far out, and the centre too.", "The shares of the highest filled and the lowest empty state are means over any states that are degenerate with them. Those within 0.3 eV can differ, since a flatter band nearby can outweigh that state.", "The rest of the states lies in shells that aren't named, such as most elements' outer s, or in no orbital, as between the atoms. Most metals' empty p shells aren't projected on, so their neighbours' counts and shares take in part of that weight.", "The remaining notes are on the crystal's structure and ground state.", "In a crystal of molecules, the gap in r²SCAN+rVV10 was typically 35 to 45% narrower than by G₀W₀ in our tests."], "structure": {"cell": {"a": 8.462, "b": 8.938, "c": 10.362, "alpha": 70.58, "beta": 74.73, "gamma": 74.41}, "sites": [["Co", "2i", 0.0585, 0.3429, 0.0897], ["C", "2i", 0.0635, 0.963, 0.7492], ["C", "2i", 0.0833, 0.6034, 0.6484], ["C", "2i", 0.1149, 0.764, 0.6374], ["C", "2i", 0.1586, 0.0563, 0.6375], ["C", "2i", 0.2132, 0.8508, 0.5223], ["C", "2i", 0.2379, 0.9976, 0.5233], ["C", "2i", 0.2994, 0.4916, 0.9108], ["C", "2i", 0.3617, 0.0976, 0.1581], ["C", "2i", 0.3639, 0.8593, 0.9592], ["C", "2i", 0.3923, 0.3389, 0.9859], ["C", "2i", 0.4352, 0.7095, 0.0385], ["C", "2i", 0.4664, 0.9579, 0.86], ["O", "2i", 0.4593, 0.3325, 0.6636], ["N", "2i", 0.0448, 0.8179, 0.7507], ["N", "2i", 0.0574, 0.4335, 0.235], ["N", "2i", 0.1412, 0.5117, 0.9482], ["N", "2i", 0.2926, 0.2427, 0.0846], ["H", "2i", 0.003, 0.001, 0.8421], ["H", "2i", 0.0562, 0.6031, 0.5509], ["H", "2i", 0.0425, 0.5568, 0.1936], ["H", "2i", 0.1685, 0.3932, 0.2711], ["H", "2i", 0.1943, 0.5087, 0.669], ["H", "2i", 0.1734, 0.1714, 0.6413], ["H", "2i", 0.2737, 0.7998, 0.4359], ["H", "2i", 0.2294, 0.8994, 0.9763], ["H", "2i", 0.2763, 0.0239, 0.2321], ["H", "2i", 0.3175, 0.0675, 0.4375], ["H", "2i", 0.3656, 0.5784, 0.8274], ["H", "2i", 0.3609, 0.6302, 0.1203], ["H", "2i", 0.417, 0.0784, 0.7995], ["H", "2i", 0.4356, 0.3449, 0.573], ["H", "2i", 0.4841, 0.5794, 0.3519], ["Cl", "2i", 0.0584, 0.2157, 0.9329], ["Cl", "2i", 0.3675, 0.3772, 0.3726]], "relaxed_in": "r²SCAN+rVV10", "starting_structure": "a measured one from the Crystallography Open Database"}, "values": {"filled_shells": {"Co 3d": {"electrons_per_atom": 7.4, "centre_eV": -1.14, "lower_mark_eV": -4.5, "upper_mark_eV": 0.0}, "C 2p": {"electrons_per_atom": 2.8, "centre_eV": -5.01, "lower_mark_eV": -9.7, "upper_mark_eV": -1.4}, "O 2p": {"electrons_per_atom": 5.0, "centre_eV": -3.21, "lower_mark_eV": -6.9, "upper_mark_eV": -0.9}, "N 2p": {"electrons_per_atom": 3.7, "centre_eV": -4.94, "lower_mark_eV": -9.2, "upper_mark_eV": -1.5}, "H 1s": {"electrons_per_atom": 0.6, "centre_eV": -5.86, "lower_mark_eV": -9.6, "upper_mark_eV": -2.9}, "Cl 3p": {"electrons_per_atom": 5.6, "centre_eV": -1.06, "lower_mark_eV": -2.9, "upper_mark_eV": -0.4}}, "shares_within_0.3_eV_of_the_valence_band_top_percent": {"Co 3d": 64, "Cl 3p": 16, "C 2p": 11, "N 2p": 7, "O 2p": 1, "H 1s": 1, "the rest": 1}, "shares_within_0.3_eV_of_the_conduction_band_bottom_percent": {"Co 3d": 32, "C 2p": 28, "N 2p": 26, "Cl 3p": 7, "H 1s": 1, "the rest": 6}, "shares_of_the_highest_filled_state_percent": {"Co 3d": 61, "C 2p": 22, "N 2p": 11, "Cl 3p": 4, "H 1s": 1, "the rest": 1}, "shares_of_the_lowest_empty_state_percent": {"C 2p": 50, "N 2p": 33, "Co 3d": 8, "Cl 3p": 4, "H 1s": 1, "the rest": 4}}, "ground_state": {"method": "r²SCAN+rVV10", "program": "our DFT code", "energy_above_hull_meV_per_atom": 171, "magnetic_order": "none"}, "run_times": {"this_property": ["Our DFT code, r²SCAN+rVV10 single point with density of states (70 atoms, 3×3×3 k-mesh, 294-point k-mesh for the density of states): 7.9 min on 16 vCPUs (Intel Xeon)."]}}